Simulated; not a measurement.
{"formula": "La2Sb", "space_group": "I4/mmm", "property": "Mössbauer parameters", "of": {"nucleus": "121Sb"}, "method": {"name": "r²SCAN+rVV10", "program": "dft", "known_error": "In our tests its isomer shifts missed 16 measured ones by 0.5 mm/s on average, and its quadrupole couplings missed 83 measured ones of various elements, three of them Sb's, by 10% in the median."}, "notes": ["The parameters are for atoms at rest. The coupling is eQVzz, for a tabulated quadrupole moment Q of −543 mb (Stone, IAEA, INDC(NDS)-0833, 2021).", "The hyperfine field rests on the calculated magnetic order, leaves out its orbital and dipolar parts, and isn't given as a value. At Sb in Pd₂MnSb it was 15% too large (Phys. Rev. C 13, OSTI 7362589).", "The isomer shift is against InSb, from the density at the nucleus by a straight line that is fitted to measured shifts. In our tests that line put InSb itself at +0.47 mm/s, and not at zero. How well it ranks similar crystals hasn't been tested.", "Spin–orbit coupling is left out, which can move the gradients at and beside Sb. In our tests it moved some heavy elements' by next to nothing, and Bi's in Bi₂Se₃ by over half.", "The gradients are those of the magnetic state, whose order, uneven filling of the orbitals or slight distortion can give a site a gradient or an asymmetry that the structure's symmetry forbids."], "caution": "The crystal's structure or ground state is in some doubt; see the notes after the results.", "structure": {"cell": {"a": 4.603, "c": 18.4}, "sites": [["La", "4c", 0, 0.5, 0], ["La", "4e", 0, 0, 0.1813], ["Sb", "4e", 0, 0, 0.3636]], "relaxed_in": "r²SCAN+rVV10", "starting_structure": "a measured one from the Crystallography Open Database"}, "values": {"sites": {"Sb": {"isomer_shift_mm_per_s": 1.44, "quadrupole_coupling_mm_per_s": -0.49, "Vzz_1e21_V_per_m2": 1.11, "asymmetry": 0, "Vzz_axis": "along c (towards a neighbouring La)", "contact_hyperfine_field_T": null}}}, "ground_state": {"method": "r²SCAN+rVV10", "program": "dft", "energy_above_hull_meV_per_atom": 0, "magnetic_order": "ferromagnetic", "kind_of_order_is_decided_in_this_method": false}, "notes_on_the_results": {"notes": ["At Sb the calculation gives a contact hyperfine field of −3.6 T, counted as positive along the crystal's net spin moment.", "By Löwdin's projections, Sb's valence shell holds 1.50 s and 3.78 p electrons, of which the p orbital along the axis of Vzz holds 1.25 electrons, and the two across it 1.27 each on average. These counts move charge from anions to cations, so they compare only between sites with like neighbours, and to about 0.03 electron. So small an imbalance says little about the gradient. In a few test crystals an s electron was worth about −19 mm/s of shift, and a p electron +1.", "The remaining notes are on the crystal's structure and ground state.", "The magnetic order is undecided, since the lowest states are too close to rank with confidence. DFT often gives a metal weak moments that the real one lacks, so this one's may not be real."]}, "run_times": {"this_property": ["r²SCAN+rVV10 single point with electric field gradients, 2 runs (6 atoms, spin-polarised): 46 s (1,125 k-points) and 87 s (1,944 k-points) on 16 vCPUs.", "r²SCAN+rVV10 single point (6 atoms, 512 k-points, spin-polarised): 18 s on 16 vCPUs (AMD EPYC).", "Together these used 40 vCPU-minutes."]}}